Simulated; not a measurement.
{"formula": "Tl2CdGeTe4", "space_group": "I-42m", "property": "dielectric response", "method": {"name": "r²SCAN perturbation theory for the field, and r²SCAN+rVV10 finite displacements for the vibrations, at 0 K", "program": "dft", "known_error": "In our tests against measurements, in r²SCAN, electronic permittivities of main-group and closed-shell compounds were typically 4% too high (65 crystals), and static ones from 20 to 40 were 16% off (20, mostly measured at room temperature)."}, "notes": ["In our tests on crystals that have gaps under 1.5 eV and no Pb or Bi, the electronic permittivity was up to 40% off.", "The indices and the reflectance, at normal incidence, hold well below the gap and above the vibrations, and the polarisability is by Clausius and Mossotti's relation. A single permittivity is a mean over directions, and the single index and the reflectance follow from the mean electronic permittivity. The principal indices are listed lowest first, and the birefringence is their spread.", "Tensors have x along a and y in the plane of a and b, and a Born tensor is that of the atom at its site's listed position, with a row for each direction of the field.", "The listed frequencies are harmonic, at Γ and transverse, with each degenerate set given once. Stability away from Γ wasn't calculated.", "The static permittivity is for a cell that keeps its shape, so it leaves out any part from a piezoelectric strain.", "The values leave out spin–orbit coupling."], "caution": "Some of these results are doubtful; see the notes after them.", "structure": {"cell": {"a": 8.443, "c": 7.102}, "sites": [["Tl", "4c", 0, 0.5, 0], ["Cd", "2a", 0, 0, 0], ["Ge", "2b", 0, 0, 0.5], ["Te", "8i", 0.174, 0.174, 0.2753]], "relaxed_in": "r²SCAN+rVV10", "starting_structure": "a measured one from the Crystallography Open Database"}, "values": {"static_permittivity": 26.2, "electronic_permittivity": 11.9, "ionic_permittivity": 14.3, "refractive_index": 3.45, "principal_refractive_indices": [3.423, 3.423, 3.512], "birefringence": 0.089, "reflectance_below_the_gap": 0.303, "electronic_polarisability_Å3_per_formula_unit": 47.4, "static_permittivity_tensor": [[23.6, 0, 0], [0, 23.6, 0], [0, 0, 31.6]], "electronic_permittivity_tensor": [[11.7, 0, 0], [0, 11.7, 0], [0, 0, 12.3]], "born_charges_e": [{"site": "Tl", "mean": 2.48, "tensor": [[3.03, 0, 0], [0, 2.35, 0], [0, 0, 2.05]]}, {"site": "Cd", "mean": 2.4, "tensor": [[1.83, 0, 0], [0, 1.83, 0], [0, 0, 3.54]]}, {"site": "Ge", "mean": 2.45, "tensor": [[2.06, 0, 0], [0, 2.06, 0], [0, 0, 3.22]]}, {"site": "Te", "mean": -2.45, "tensor": [[-2.32, 0.14, -0.44], [0.14, -2.32, -0.44], [0, 0, -2.71]]}], "infrared_active_frequencies_cm-1": [27, 28, 40, 49, 85, 93, 114, 148, 212, 220], "permittivity_that_each_adds": [0.99, 5.19, 1.44, 2.78, 1.87, 0.07, 0.5, 1.0, 0.31, 0.16], "other_optical_frequencies_cm-1": [30, 76, 83, 112, 133], "highest_polar_longitudinal_frequency_cm-1": 225}, "ground_state": {"method": "r²SCAN+rVV10", "program": "dft", "energy_above_hull_meV_per_atom": 0, "magnetic_order": "none"}, "notes_on_the_results": {"notes": ["The least direct gap is only 0.55 eV in r²SCAN+rVV10, whose gaps are usually too narrow, so the electronic permittivity and the figures that grow with it may be too large. In our tests r²SCAN's ε∞ was 7% above measurement in GaAs, but 29% in Cu₂O, whose band edge has d states.", "Of the 14.3 that the ions add to the mean permittivity, 5.19 comes from the vibration at 28 cm⁻¹ (kinetic energy 63% Tl and 27% Te), 2.78 from that at 49 cm⁻¹ (52% Te, 23% Tl, 15% Ge and 10% Cd) and 1.87 from that at 85 cm⁻¹ (87% Te). The lowest vibration that adds 0.1 or more is at 27 cm⁻¹ (84% Tl), and adds 0.99. The polar vibrations' mean frequency, weighted by what each adds and taken over inverse squares, is 37 cm⁻¹.", "The lowest optical vibration's kinetic energy is 84% Tl, and the highest one's 70% Ge and 25% Te.", "The remaining notes are on the crystal's structure and ground state.", "In r²SCAN+rVV10, a gap as narrow as this crystal's is often half the real one, or less."]}, "run_times": {"this_property": ["r²SCAN+rVV10 finite-difference Γ-point phonons with their ground state, 2 runs (8 atoms): 90 s (192 k-points) and 4.0 min (9×9×9 k-mesh) on 16 vCPUs (AMD EPYC).", "r²SCAN DFPT permittivity and Born charges with their ground state (8 atoms, 192 k-points, further k-points of its own for the field's response): 3.6 min on 4 vCPUs (Intel Xeon 6975P-C).", "Together these used 1.7 vCPU-hours."]}}